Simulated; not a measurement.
{"material": "amorphous Ta₀.₈Zr₀.₂O₂.₄ on Ga₂AsP", "family": "amorphous insulators on silicon, germanium and other cubic channels", "design": {"channel": "Ga2AsP", "host": "Ta", "guest": "Zr", "share": 0.2, "nitrogen": 0}, "what": "one cell of amorphous Ta₀.₈Zr₀.₂O₂.₄", "formula": "Ta24Zr6O72", "method": "Quenched from the melt with the learned potential PET-MAD, which also gave the vibrations, and relaxed with its cell in r²SCAN (our DFT code). The gap with vibrations is from one snapshot, so its difference from the gap at rest is noisy. A gap is at Γ. It passes over one filled level for every 20 anions, and up to as many empty ones that are spread over fewer than ten atoms. The optical permittivity is from r²SCAN in VASP.", "check_against_measurements": {"summary": "This method failed its check, against internal photoemission from one group on 12 channels and photoemission from seven groups on silicon. Between channels, a change in the insulator's conduction edge over the channel's valence edge was 0.68 eV off (root mean square), where 0.5 was allowed and predicting no change gives 0.70. A change of insulator was 0.69 eV off for electrons, against 0.64, and 0.87 for holes, against 0.92. Without silica, both were about twice as far off as predicting no change. Against internal photoemission, the conduction edges of insulators other than silica lay 0.5 eV too low on silicon, on average, and 0.5 eV too high on germanium. Barriers for holes were 0.7 eV too high on average, and Al₂O₃'s and HfO₂'s on silicon 0.9 to 2.3 eV too high. Nine of the alloy channels weren't compared, SiGe among them. The channel's gap, which the barrier for electrons subtracts, is unchecked, as are the density, the permittivity and the bonds.", "properties": {}}, "caveats": ["By our own rule, a cell is partly crystallised if its cations' strongest Bragg peak is over half a perfect crystal's. Glassy ones have 0.15 to 0.4 of it, and some lie between.", "The hybrid's gaps of these glasses can miss those of real films by about 2 eV either way. Silica's is 9.9 eV against a measured 8.9 (Afanas'ev and Stesmans, 2000)."], "quench_ps": 13.8, "partly_crystallised": false, "density_g_cm3": 6.563, "optical_permittivity_zz": 4.04, "gap_ev": {"r2scan": 3.932, "hse06": 4.988, "dielectric_dependent_pbe0": 5.733, "dielectric_dependent_pbe0_with_vibrations": 5.584}, "cations": {"Ta": {"anions_around": 5.583, "median_bond_angstrom": 1.957}, "Zr": {"anions_around": 6.5, "median_bond_angstrom": 2.141}}, "largest_force_left_ev_angstrom": 0.044, "structure_from_learned_potential": {"lattice_angstrom": [[11.525, 0.0, 0.0], [0.0, 11.525, 0.0], [0.0, 0.0, 11.525]], "sites_fractional": [["O", 0.0547, 0.9302, 0.893], ["O", 0.9388, 0.1522, 0.8933], ["O", 0.8258, 0.0319, 0.2736], ["O", 0.3074, 0.9476, 0.6093], ["Ta", 0.7843, 0.6562, 0.7647], ["Zr", 0.2089, 0.9588, 0.0104], ["O", 0.0818, 0.586, 0.5959], ["Ta", 0.1597, 0.6583, 0.1243], ["O", 0.8173, 0.876, 0.083], ["O", 0.9474, 0.7009, 0.7501], ["Ta", 0.024, 0.3787, 0.2129], ["O", 0.8398, 0.7004, 0.9257], ["O", 0.1186, 0.495, 0.1152], ["O", 0.5631, 0.7323, 0.0296], ["O", 0.6822, 0.1243, 0.7756], ["Ta", 0.1099, 0.4303, 0.9394], ["Ta", 0.9961, 0.0315, 0.7639], ["Ta", 0.8284, 0.7372, 0.3858], ["O", 0.4027, 0.3163, 0.1559], ["Ta", 0.4607, 0.2057, 0.2573], ["O", 0.1442, 0.7883, 0.4849], ["O", 0.8479, 0.365, 0.1453], ["O", 0.7353, 0.3053, 0.9123], ["Ta", 0.9237, 0.9299, 0.1888], ["O", 0.5614, 0.3697, 0.719], ["O", 0.5019, 0.9471, 0.7168], ["O", 0.7762, 0.5664, 0.6268], ["O", 0.2942, 0.9366, 0.8552], ["O", 0.3859, 0.7896, 0.3492], ["O", 0.7002, 0.5422, 0.8454], ["O", 0.188, 0.7816, 0.0058], ["O", 0.5785, 0.9307, 0.2441], ["O", 0.7891, 0.6873, 0.2227], ["Ta", 0.7653, 0.4476, 0.5127], ["O", 0.6823, 0.7766, 0.7447], ["O", 0.0457, 0.2985, 0.0607], ["O", 0.4944, 0.9886, 0.4454], ["O", 0.3436, 0.9028, 0.1234], ["O", 0.7428, 0.378, 0.3381], ["O", 0.3259, 0.6251, 0.0791], ["O", 0.3493, 0.3816, 0.6346], ["Ta", 0.2361, 0.2564, 0.7033], ["Ta", 0.7492, 0.1586, 0.6169], ["Ta", 0.1008, 0.4542, 0.4933], ["O", 0.1367, 0.3244, 0.5732], ["O", 0.2628, 0.125, 0.035], ["O", 0.1871, 0.6964, 0.2734], ["Zr", 0.7342, 0.7192, 0.0601], ["O", 0.3463, 0.7266, 0.5876], ["Ta", 0.4388, 0.6502, 0.9696], ["Zr", 0.0288, 0.7501, 0.9127], ["O", 0.3618, 0.0791, 0.2849], ["O", 0.6321, 0.9697, 0.9253], ["O", 0.6178, 0.1625, 0.287], ["O", 0.9443, 0.5225, 0.2558], ["O", 0.3331, 0.2247, 0.831], ["O", 0.1139, 0.5895, 0.9121], ["O", 0.5224, 0.2757, 0.9359], ["Ta", 0.3607, 0.2466, 0.999], ["Ta", 0.6067, 0.404, 0.8616], ["O", 0.1677, 0.7665, 0.7455], ["O", 0.4026, 0.7216, 0.8304], ["O", 0.1263, 0.3956, 0.3359], ["Ta", 0.0491, 0.7494, 0.6154], ["O", 0.0225, 0.9145, 0.6526], ["O", 0.501, 0.1317, 0.088], ["O", 0.5939, 0.4332, 0.5089], ["O", 0.8388, 0.9483, 0.7928], ["Ta", 0.4214, 0.9235, 0.2613], ["O", 0.4394, 0.2876, 0.3993], ["O", 0.1518, 0.3695, 0.7953], ["O", 0.0057, 0.7152, 0.0871], ["O", 0.7537, 0.5837, 0.3957], ["O", 0.7015, 0.5396, 0.0979], ["O", 0.9077, 0.7341, 0.5259], ["O", 0.7659, 0.1544, 0.4475], ["Zr", 0.7978, 0.2168, 0.2635], ["O", 0.8998, 0.125, 0.6595], ["O", 0.2616, 0.3735, 0.989], ["Ta", 0.7829, 0.5081, 0.2339], ["O", 0.9675, 0.2385, 0.2814], ["Zr", 0.6351, 0.1367, 0.9776], ["O", 0.1299, 0.1273, 0.7328], ["O", 0.345, 0.1705, 0.5954], ["O", 0.7688, 0.3235, 0.6185], ["O", 0.6934, 0.9956, 0.5891], ["O", 0.7767, 0.1663, 0.083], ["Ta", 0.276, 0.7036, 0.4432], ["Ta", 0.8884, 0.2729, 0.9813], ["Zr", 0.6676, 0.0093, 0.3951], ["Ta", 0.4431, 0.0371, 0.5926], ["O", 0.9329, 0.4407, 0.4829], ["Ta", 0.6795, 0.9505, 0.7694], ["O", 0.0619, 0.9798, 0.1261], ["O", 0.9493, 0.8231, 0.3085], ["O", 0.2453, 0.5455, 0.4497], ["O", 0.488, 0.5031, 0.9303], ["O", 0.9434, 0.4094, 0.9058], ["Ta", 0.3174, 0.8327, 0.7331], ["O", 0.7167, 0.8416, 0.4117], ["Ta", 0.4792, 0.3261, 0.5592], ["O", 0.5607, 0.1792, 0.5851]]}, "structure_after_r2scan": {"lattice_angstrom": [[11.466, -0.183, 0.106], [-0.183, 11.603, -0.205], [0.106, -0.205, 11.497]], "sites_fractional": [["O", 0.0558, 0.9393, 0.888], ["O", 0.9379, 0.1559, 0.8881], ["O", 0.8258, 0.0177, 0.2608], ["O", 0.3098, 0.9548, 0.6114], ["Ta", 0.7852, 0.6551, 0.7692], ["Zr", 0.2124, 0.9676, 0.013], ["O", 0.0889, 0.5929, 0.5924], ["Ta", 0.1517, 0.6712, 0.1215], ["O", 0.8028, 0.8569, 0.0798], ["O", 0.9459, 0.7134, 0.7472], ["Ta", 0.0219, 0.3825, 0.2134], ["O", 0.8507, 0.6872, 0.9288], ["O", 0.1007, 0.5108, 0.112], ["O", 0.562, 0.7205, 0.0287], ["O", 0.6819, 0.1196, 0.7722], ["Ta", 0.1006, 0.4414, 0.9374], ["Ta", 0.9985, 0.0359, 0.7619], ["Ta", 0.8262, 0.7303, 0.3866], ["O", 0.4062, 0.3115, 0.1613], ["Ta", 0.4668, 0.2009, 0.2574], ["O", 0.1492, 0.7935, 0.4812], ["O", 0.8451, 0.3586, 0.1471], ["O", 0.7309, 0.3049, 0.9176], ["Ta", 0.9244, 0.906, 0.1767], ["O", 0.5653, 0.3596, 0.7296], ["O", 0.4979, 0.9369, 0.714], ["O", 0.7842, 0.5568, 0.6366], ["O", 0.2976, 0.9467, 0.8566], ["O", 0.3875, 0.7869, 0.3386], ["O", 0.6903, 0.55, 0.8588], ["O", 0.1838, 0.7923, 0.0008], ["O", 0.5811, 0.9232, 0.239], ["O", 0.7859, 0.6721, 0.2232], ["Ta", 0.7727, 0.441, 0.5143], ["O", 0.6845, 0.7717, 0.7463], ["O", 0.0428, 0.3062, 0.0555], ["O", 0.4929, 0.9821, 0.4408], ["O", 0.3425, 0.9098, 0.1221], ["O", 0.7489, 0.3654, 0.3466], ["O", 0.3152, 0.6366, 0.0719], ["O", 0.3552, 0.3859, 0.6359], ["Ta", 0.2397, 0.2651, 0.7012], ["Ta", 0.753, 0.1529, 0.6141], ["Ta", 0.1096, 0.4579, 0.4926], ["O", 0.1445, 0.3306, 0.5706], ["O", 0.2616, 0.1383, 0.0383], ["O", 0.182, 0.7003, 0.2716], ["Zr", 0.7307, 0.6942, 0.0586], ["O", 0.3517, 0.7364, 0.5826], ["Ta", 0.4323, 0.6491, 0.9618], ["Zr", 0.0294, 0.7613, 0.9069], ["O", 0.3642, 0.0783, 0.2907], ["O", 0.6232, 0.9687, 0.92], ["O", 0.6217, 0.1569, 0.2977], ["O", 0.9379, 0.5192, 0.2632], ["O", 0.3275, 0.2432, 0.8344], ["O", 0.1038, 0.6004, 0.9146], ["O", 0.5172, 0.276, 0.9505], ["Ta", 0.3484, 0.2688, 0.0026], ["Ta", 0.6036, 0.4036, 0.8725], ["O", 0.1687, 0.7752, 0.7422], ["O", 0.4003, 0.7273, 0.8288], ["O", 0.13, 0.4041, 0.3296], ["Ta", 0.0514, 0.7561, 0.611], ["O", 0.0254, 0.9186, 0.6474], ["O", 0.5176, 0.1235, 0.1036], ["O", 0.6008, 0.4319, 0.5207], ["O", 0.8377, 0.9501, 0.7908], ["Ta", 0.4237, 0.9239, 0.2598], ["O", 0.4471, 0.2882, 0.4027], ["O", 0.1537, 0.3795, 0.7958], ["O", 0.001, 0.7461, 0.0966], ["O", 0.751, 0.5742, 0.4013], ["O", 0.6902, 0.5181, 0.104], ["O", 0.9087, 0.7303, 0.5243], ["O", 0.777, 0.137, 0.4447], ["Zr", 0.8025, 0.2, 0.2628], ["O", 0.9016, 0.1198, 0.656], ["O", 0.2516, 0.3911, 0.9984], ["Ta", 0.7757, 0.4952, 0.2392], ["O", 0.9699, 0.2409, 0.2785], ["Zr", 0.6319, 0.1353, 0.977], ["O", 0.1308, 0.1358, 0.7287], ["O", 0.3574, 0.1721, 0.6052], ["O", 0.7754, 0.3157, 0.6136], ["O", 0.6825, 0.9903, 0.5865], ["O", 0.7779, 0.1609, 0.0779], ["Ta", 0.2804, 0.7074, 0.4405], ["Ta", 0.8845, 0.2736, 0.9813], ["Zr", 0.6708, 0.9967, 0.3894], ["Ta", 0.4536, 0.0359, 0.5929], ["O", 0.9411, 0.4409, 0.4839], ["Ta", 0.6788, 0.946, 0.7672], ["O", 0.0581, 0.9805, 0.1222], ["O", 0.9438, 0.8227, 0.3128], ["O", 0.2552, 0.5489, 0.4429], ["O", 0.4716, 0.4977, 0.9256], ["O", 0.9369, 0.4125, 0.9063], ["Ta", 0.3245, 0.8416, 0.7328], ["O", 0.7122, 0.8306, 0.4132], ["Ta", 0.4846, 0.3221, 0.5624], ["O", 0.569, 0.1774, 0.5796]]}, "run_times": ["r²SCAN and HSE06 on the channel's crystal in our DFT code (8 atoms): 49 s on 16 vCPUs (AMD EPYC).", "melt, quench and vibrations of the glass with PET-MAD, 6 runs (102 atoms): 1,715 to 2,335 s each on 4 vCPUs (AMD EPYC).", "r²SCAN relaxation of the glass in our DFT code, 6 runs (102 atoms): 155 to 706 s each on 16 vCPUs (AMD EPYC, Intel Xeon).", "levels of the glass in our DFT code, once with HSE06 and twice with dielectric-dependent PBE0, 6 runs (102 atoms): 249 to 494 s each on 16 vCPUs (AMD EPYC, Intel Xeon).", "melt and quench of the insulator on the channel with PET-MAD, 10 runs (219 atoms): 497 to 1,526 s each on 16 vCPUs (AMD EPYC, Intel Xeon).", "r²SCAN relaxation of the stack in our DFT code, 10 runs (219 atoms): 157 to 422 s each on 16 vCPUs (AMD EPYC, Intel Xeon)."]}